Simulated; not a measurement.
{"formula": "Mg2HgSe3", "space_group": "Cc", "property": "point defect", "of": {"defect": "N on Se's site", "site": ["Se", "4a", 0.3745, 0.2571, 0.6309]}, "method": {"name": "r²SCAN+rVV10 supercell at one k-point, searched from several starting structures in PBEsol, corrected for its size, and set against HSE06's band edges", "program": "VASP 6.6.1, with our DFT code for the band edges and the permittivity, and pydefect 0.10.1 for the correction", "known_error": "Twenty-four acceptors' levels were 0.26 eV from measured ones on average, and mostly too deep; formation energies were 0.5 eV off for Schottky and Frenkel pairs, nearly all in halides, and a like calculation of neutral oxygen vacancies was 0.8 eV off."}, "notes": ["Charges from +3 to −1 were calculated, in a supercell of 48 atoms whose images lie 11.2 Å apart. There, at one mean-value k-point, away from Γ, VASP relaxed 18 defect structures with PBEsol, and then, with r²SCAN+rVV10, the best at each charge that the defect held. A relaxation stops, often at its first step in the second functional, once it is predicted to gain under 4 meV more in the first or 8 meV in the second, and that gain is counted. One that runs out of steps may have up to 50 meV left. The size correction (after Kumagai and Oba) uses a static permittivity of 9.6 to 10.8 by axis. Of three sites it is on the one that is lowest at a charge of −1, by 0.05 and 0.29 eV in PBEsol. Its other charges were started only there, and on another site its levels may differ.", "Only the nearest neighbours are listed, so longer bonds may be left out.", "The remaining notes are on the crystal's structure and ground state.", "The gap in r²SCAN+rVV10 is typically 20 to 30% too narrow, by our tests."], "caution": "Some of these results are doubtful; see the notes after them.", "structure": {"cell": {"a": 7.337, "b": 12.709, "c": 7.361, "beta": 109.6}, "sites": [["Mg", "4a", 0, 0.0821, 0], ["Mg", "4a", 0.0043, 0.2491, 0.5003], ["Hg", "4a", 0.0036, 0.4137, -0.0001], ["Se", "4a", 0.3707, 0.0876, 0.116], ["Se", "4a", 0.3745, 0.2571, 0.6309], ["Se", "4a", 0.3896, 0.4161, 0.1309]], "relaxed_in": "r²SCAN+rVV10", "starting_structure": "a calculated one from the Alexandria database"}, "values": {"stable_charges": null, "transition_levels": null, "formation_energy_with_fermi_level_at_valence_band_top_eV": null, "formation_energy_with_fermi_level_in_mid_gap_eV": null}, "ground_state": {"method": "r²SCAN+rVV10", "program": "our DFT code", "energy_above_hull_meV_per_atom": 33, "magnetic_order": "none"}, "notes_on_the_results": {"notes": ["The band edges are HSE06's, by our DFT code, 2.2 eV apart. Aligned by the mean electrostatic potential, HSE06's valence-band top lies 0.30 eV below r²SCAN+rVV10's, and its conduction-band bottom 0.18 eV above r²SCAN+rVV10's, whose gap is 1.72 eV with the supercell's settings. These values leave out spin–orbit coupling, which narrows the ground state's gap by 0.10 eV. Unless it is said below, a deep level stays put while those edges move, so its depth changes by that edge's shift.", "The defect's levels aren't settled, since at a charge of +3 the whole cell rearranged. Started from the same rearrangement, the perfect supercell gains nothing that matters in PBEsol, so the rearrangement is the defect's own, and reaches too far for this cell.", "The study goes on without counting those runs of the defect, so none of the numbers below is settled. That leaves no calculated state at a charge of +3, though one there may be stable. It may lie far lower, so any formation energy below may be far too high, and any charge beyond those that were calculated is a guess. As the Fermi level rises through the gap, the defect's charge goes from +1 to 0, then −1. (+1/0) isn't settled: it comes out 0.03 eV above the valence-band top and 2.17 eV below the conduction-band bottom, but would move towards the trapped hole's level by as much as that one is too deep. The crossing (+1/−1) doesn't depend on that, and lies 0.27 eV above the valence-band top. (0/−1) lies 0.52 eV above the valence-band top and 1.68 eV below the conduction-band bottom: its hole traps itself on a single Se (one with 2 Hg and 2 Mg neighbours), though it is at the point of spreading. That comes from the closed shell's own orbital, counted from the band edge, which avoids the self-interaction that spreads such a carrier. This level moves with that edge, so HSE06's shift is no part of its depth. In our tests a carrier that spreads this far over its neighbours came out 0.2 to 0.3 eV too deep in a cell of the usual size.", "At a charge of −1, it has 3 Mg at 2.03 Å and 1 Hg at 2.19 Å, where Se had 3 Mg at 2.56 Å and 1 Hg at 2.67 Å. At a charge of +1, it has 1 Se at 1.97 Å and 3 Mg at 2.08 Å, where Se had 3 Mg at 2.56 Å and 1 Hg at 2.67 Å (of which 1 Hg is now 4.40 Å away), and lies 1.1 Å off the site, and one Se atom has moved 1.2 Å towards the defect's site. At a charge of 0 the defect has the trapped hole. 43% of its orbital is on one Se, with 10% on another Se, 4.3 Å away. The first Se's 2 bonds to Mg, of 2.56 Å, lengthen by 0.05 Å, and its 2 bonds to Hg, of 2.65 to 2.81 Å, lengthen by between 0.03 and 0.44 Å. The Se moves 0.25 Å relative to those neighbours.", "Formation energy, not settled: 3.16 eV with the Fermi level in mid-gap (3.71 eV at the valence-band top and 2.06 eV at the conduction-band bottom), under the conditions of growth that favour the defect most, with chemical potentials, counted from the elements at 0 K, of −1.03 eV for N and −0.51 eV for Se, in equilibrium with elemental Hg, N₂ gas at 1000 K and 1 bar and solid HgSe from the Materials Project. These energies put the crystal 33 meV per atom above its competing phases of other formulas, so it is taken as level with them, which narrows the chemical potentials' range or fixes them.", "At a charge of 0 the defect can capture an electron from the conduction-band bottom, which frees 1.68 eV. Its luminescence isn't settled, since its levels aren't, so these numbers are only for information. The atoms then move, by 4.9 amu^½ Å in mass-weighted distance, and give 0.35 eV to phonons, so the emission peaks at 1.33 eV. Of that relaxation, 0.13 eV is the correction for the cell's size, mostly for the ions' polarisation beyond it. The motion and its forces are only those within the cell. By the forces that set off that motion, the phonons' mean energy is 23 meV, and so the Huang–Rhys factor is 15. That makes the band 0.21 eV wide at half its height in the cold, and 0.33 eV at 300 K. The two states' parabolas cross 1.3 eV up, which is the classical barrier to capture without light. Any error in HSE06's gap passes into these energies.", "At a charge of +3 at least one starting structure didn't settle, or rearranged the whole cell, and is left out.", "These further numbers aren't settled. A state at a charge of +3 isn't counted, since the whole cell rearranged. If it is counted, then by r²SCAN+rVV10's own states, at +3, +2, +1, 0 and −1, without the trapped one, (+3/+1) lies 0.27 eV above the valence-band top."]}, "run_times": {"this_property": ["Our DFT code, r²SCAN single point, 2 runs (12 atoms): 9 s (3×3×3 k-mesh) and 46 s (5×5×5 k-mesh) on 4 vCPUs.", "Our DFT code, r²SCAN single point with band energies, 2 runs (12 atoms, 3×3×3 k-mesh): 12 s (bands at 13 k-points) and 52 s (bands at 78 k-points) on 4 vCPUs.", "Our DFT code, HSE06 single point with band energies (12 atoms, 3×3×3 k-mesh, bands at 2 k-points): 83 s on 16 vCPUs (AMD EPYC).", "Our DFT code, r²SCAN single point with band energies (12 atoms, 4×4×4 k-mesh, bands at 4 k-points): 14 s on 4 vCPUs (AMD EPYC 9R45).", "Our DFT code, r²SCAN DFPT Γ-point phonons, permittivity and Born charges with their ground state (12 atoms, 60 k-points, further k-points of its own for the field's response): 4.9 min on 4 vCPUs (AMD EPYC 9R45).", "pydefect, finite-size charge corrections, 26 runs: 2 to 3 s each on 4 vCPUs, summing to 53 s.", "Its runs, timed or not, include those on the perfect crystal, and any on an element, but not those behind its hull of competing phases."]}}